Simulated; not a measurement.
{"step": "Si–H + H in a bond of the channel → bare Si + H₂, in a cell of charge −1", "site": "a dangling bond on Si, backed by two Ge and one O", "place": "0.4 Å into the Si₀.₇₅Ge₀.₂₅ from interface 4, the lower (001) face of Si₀.₇₅Ge₀.₂₅ under SiO₂", "stack": "HfO₂/SiO₂ on Si₀.₇₅Ge₀.₂₅(001)", "series": ["H that takes the H off one passivated site (at H114, a dangling bond on Si, backed by two Ge and one O) in a stack of HfO₂/SiO₂ on Si₀.₇₅Ge₀.₂₅(001), by that H", "the step X–H + H in a bond of the channel → bare X + H₂, in a cell of charge −1 (X is the site's own atom), at the dangling bonds in a stack of HfO₂/SiO₂ on Si₀.₇₅Ge₀.₂₅(001)", "X–H + H in a bond of the channel → bare X + H₂, in a cell of charge −1 (X is the site's own atom), at the dangling bond that H114 leaves in a stack of HfO₂/SiO₂ on Si(001), and in stacks of the same bonding, by the channel's share of Ge"], "model": "The clean cell has 289 atoms and is 10.9 × 10.9 Å in the plane. It repeats 16 Å of Si₀.₇₅Ge₀.₂₅, 6 Å of amorphous SiO₂, 10 Å of amorphous HfO₂ and 6 Å of amorphous SiO₂, with no vacuum. The cell is a periodic stack of 16 Å of Si₀.₇₅Ge₀.₂₅(001), at Si's r²SCAN lattice in the plane, and 10 Å of amorphous HfO₂, of about 9.5 g/cm³, with 6 Å of amorphous SiO₂ between them on each side. The alloy is ordered, and its outermost plane on each face is all Si. The channel's two faces have 24 Si–O and 4 Si–H bonds, and 2 Si–Si between their own atoms. The film has just enough oxygen to close every shell. The learned potentials NEP89 and PET-MAD melted the film and cooled it over about 160 ps, with restraints that kept the faces' chosen bonds, the layers and a small dipole, and kept it from crystallising. It was chosen from several such quenches for a clean gap and a weak field in the channel, in r²SCAN, as HfO₂/SiO₂ on Si(001), whose elements were then changed. r²SCAN made and undid 12 defects in it, to let it settle, and relaxed its atoms and its period. A real interface has many local structures, and this is only one model.", "method": "Plane-wave PAW DFT in our DFT code, with waves that fade out about a cutoff of 510 eV and end at 561, the one k-point (¼, ¼, ¼) and 0.01 eV of Gaussian smearing. A model of springs sketched routes for this step, with its possible partners and the sides from which they meet. A learned potential followed those, and proposed 4 routes. The meta-GGA r²SCAN took a single point at each one's top, and relaxed the ends of the lowest 3, with all atoms free in a fixed lattice. It ran a climbing-image nudged elastic band of five inner images on 1 of them. The screened hybrid HSE06 then relaxed that route's ends and band again. The values in the double range-separated hybrid HISS are single points on HSE06's structures. A charge's periodic images are removed by this study's own solution of Komsa and Pasquarello's model for layered dielectrics. A band edge is the bulk's in the same functional, lined up by the potential in its layer. Every functional's start, top and end were solved with a search for lower electronic states. This is one step at one site of one model, and another mechanism can be lower. The energies have no vibrations, tunnelling or temperature.", "known_errors": "Against 10 measured activation energies of H₂'s reaction with dangling bonds and of the H's loss, with zero-point terms, HSE06 was 0.35 eV off on average (16% of their size). That missed our marks, but beat predicting no change between like cases. The others' mean misses were: HISS 0.36 eV (17%), r²SCAN 0.39 eV (18%). At the Si and Ge of a channel, its barriers counted from H₂ in the gas were on average 0.33 eV too low (21%), and its energies to free an H atom 0.48 eV too high (18%). Some of the measured barriers count from H₂ dissolved in the oxide, which could move that first error by 0.1 eV (6%) either way. Those are all in Si, SiGe, SiC or SiO₂, and no other material's, passivant's or step's energy was checked. This stack's HSE06 barrier for holes from amorphous HfO₂ into amorphous SiO₂, as a mean over its interfaces, is 0.54 eV (53%) under the median of 2 laboratories' measurements. In 162 cases drawn at random, a wider search from another seed found a top over 0.1 eV lower in r²SCAN for 11, by up to 1.05 eV (65% of its barrier). In 124 cases, VASP's r²SCAN barrier on the same structures differed by 0.01 eV on average (0.9%). A site alone was relaxed once from the clean stack's structure, with no search for lower forms. ", "notes": ["In HSE06 and r²SCAN H291 starts on Si1 alone, and not midway in a bond.", "In r²SCAN the program warned that an end may lie above its minimum, which would make the barrier from it too low.", "In r²SCAN another route's end, with the products placed otherwise, lies 0.30 eV under this one's, so the barrier from there is that much higher."], "conventions": "The reaction energy is the end's less the start's. Each is this route's own local minimum, with the reactants or the products side by side, and their lowest form can lie well under it. Atoms keep their numbers in the clean stack, but for added ones and the site's own H, which follow those, and z runs across the layers. Each near atom is given in one periodic image, so a bond may cross the cell's edge. An IAO charge is an atom's charge in our DFT code's intrinsic atomic orbitals. This thin cell's gap is wider than the bulk's, so it can hold a carrier on atoms that it would leave in a thick layer.", "bonds_in_HSE06": {"broken": ["Si1–H291", "Si4–H290"], "formed": ["H290–H291"]}, "barrier_eV": {"HSE06": 1.52, "HISS": 1.79, "r²SCAN": 1.43}, "reverse_barrier_eV": {"HSE06": 0.67, "HISS": 0.78, "r²SCAN": 0.55}, "reaction_energy_eV": {"HSE06": 0.85, "HISS": 1.01, "r²SCAN": 0.88}, "eV over the neutral dangling bond alone, H₂ in the gas and an electron at the conduction edge of Si₀.₇₅Ge₀.₂₅": {"start": {"HSE06": -0.97, "HISS": -1.08, "r²SCAN": -0.9}, "top": {"HSE06": 0.55, "HISS": 0.71, "r²SCAN": 0.53}, "end": {"HSE06": -0.12, "HISS": -0.07, "r²SCAN": -0.02}}, "agreement_of_the_functionals": {"spread_of_the_barrier": "0.36 eV, or 24% of HSE06's barrier", "all_give_the_reaction_energy_one_sign": true}, "paths": {"HSE06": {"distance_along_it_angstrom": [0.0, 0.8, 1.71, 2.62, 3.41, 4.33, 5.12], "uncorrected_energy_eV": [0.0, 0.04, 0.36, 1.52, 1.1, 0.9, 0.86], "lengths_angstrom": {"Si1–H291": [1.5, 1.51, 1.52, 1.88, 2.45, 3.09, 3.69], "Si4–H290": [1.49, 1.49, 1.5, 1.79, 2.21, 2.47, 2.66], "Ge10–H291": [2.76, 2.77, 2.76, 2.73, 3.03, 3.59, 4.09], "H290–H291": [3.25, 2.89, 2.04, 0.97, 0.76, 0.75, 0.75]}}, "r²SCAN": {"distance_along_it_angstrom": [0.0, 1.16, 2.5, 3.63, 4.53, 5.35, 6.52], "uncorrected_energy_eV": [0.0, 0.12, 1.43, 0.97, 0.86, 0.87, 0.88], "lengths_angstrom": {"Si1–H291": [1.5, 1.51, 1.89, 2.74, 3.37, 3.24, 3.15], "Si4–H290": [1.49, 1.49, 1.8, 2.34, 2.57, 2.59, 2.82], "Ge10–H291": [2.77, 2.76, 2.73, 3.28, 3.85, 3.7, 3.63], "H290–H291": [3.22, 2.52, 0.96, 0.76, 0.75, 0.75, 0.74]}}}, "hydrogen's_vibrations_in_r²SCAN": {"moving_atoms_with_all_others_held": ["H290", "H291"], "harmonic_modes_per_cm": {"start": [552, 638, 741, 1016, 2027, 2116], "top": ["184i", 521, 768, 1069, 1159, 1539], "end": [171, 248, 309, 364, 464, 4393]}, "zero_point_energy_to_add_eV": {"barrier": {"H": -0.126, "D": -0.089}, "reverse_barrier": {"H": -0.055, "D": -0.039}, "reaction_energy": {"H": -0.071, "D": -0.05}}}, "rates": {"about": "Estimates as (kT/h) exp(−barrier/kT), with any zero-point term above, and with no entropy or tunnelling. They are for atoms that already lie as at that end, so the supply of a reactant isn't in them. A barrier under 0.15 eV has none, nor has a path with no top between its ends, or an end that is held or that lies over a dip. The isotope ratio is from the harmonic partition functions of the modes above. An error of 0.1 eV is a factor of 18 at 125 °C, and of 6 at 400 °C.", "forward at 125 °C": {"log10_per_second": {"HSE06": -4.7, "HISS": -8.1, "r²SCAN": -3.6}, "spread_in_decades": 4.5, "rate_over_that_with_D_for_every_moving_H": 3.1}, "forward at 400 °C": {"log10_per_second": {"HSE06": 2.7, "HISS": 0.7, "r²SCAN": 3.4}, "spread_in_decades": 2.7, "rate_over_that_with_D_for_every_moving_H": 2.1}, "reverse at 125 °C": {"log10_per_second": {"HSE06": 5.1, "HISS": 3.7, "r²SCAN": 6.7}, "spread_in_decades": 3.0, "rate_over_that_with_D_for_every_moving_H": 3.3}, "reverse at 400 °C": {"log10_per_second": {"HSE06": 8.5, "HISS": 7.7, "r²SCAN": 9.4}, "spread_in_decades": 1.7, "rate_over_that_with_D_for_every_moving_H": 2.5}}, "electrons_in_HSE06": {"gap of Si₀.₇₅Ge₀.₂₅, eV": 0.91, "start": {"iao_charges": {"H290": -0.12, "H291": -0.17, "Si4": 0.7, "Si1": 0.99, "Ge10": -0.3}, "localised orbitals over the valence edge of Si₀.₇₅Ge₀.₂₅": [{"eV": 0.27, "spin": "both", "filling": 1.0, "largest_shares": {"Ge10": 0.19, "Ge9": 0.07, "Si1": 0.07, "Si6": 0.05}}]}, "top": {"iao_charges": {"H290": 0.01, "H291": -0.14, "Si4": 0.42, "Si1": 0.99, "Ge10": -0.22}, "localised orbitals over the valence edge of Si₀.₇₅Ge₀.₂₅": [{"eV": 0.34, "spin": "both", "filling": 1.0, "largest_shares": {"Si4": 0.17, "Ge10": 0.17, "Ge9": 0.06, "Si1": 0.05}}]}, "end": {"iao_charges": {"H290": 0.02, "H291": -0.03, "Si4": 0.27, "Si1": 1.05, "Ge10": -0.18}, "localised orbitals over the valence edge of Si₀.₇₅Ge₀.₂₅": [{"eV": 0.31, "spin": "both", "filling": 1.0, "largest_shares": {"Si4": 0.39, "Ge10": 0.1, "Ge15": 0.08}}]}}, "ends_in_HSE06": {"start": [{"atom": "H290", "bonds_angstrom": {"Si4": 1.491}}, {"atom": "H291", "bonds_angstrom": {"Si1": 1.497}}, {"atom": "Si4", "bonds_angstrom": {"H290": 1.491, "O110": 1.644, "Ge15": 2.36, "Ge10": 2.367}, "bond_angles_degrees": [102.8, 106.7, 107.1, 110.1, 114.2, 115.0]}, {"atom": "Si1", "bonds_angstrom": {"H291": 1.497, "O109": 1.666, "O111": 1.735, "Ge9": 2.39, "Ge10": 2.551}}, {"atom": "Ge10", "bonds_angstrom": {"Si18": 2.356, "Si4": 2.367, "Si19": 2.381, "Si1": 2.551}, "bond_angles_degrees": [98.4, 105.4, 107.9, 110.8, 114.2, 118.2]}], "end": [{"atom": "H290", "bonds_angstrom": {"H291": 0.751}}, {"atom": "H291", "bonds_angstrom": {"H290": 0.751}}, {"atom": "Si4", "bonds_angstrom": {"O110": 1.693, "Ge15": 2.445, "Ge10": 2.452}, "bond_angles_degrees": [92.4, 96.0, 97.0]}, {"atom": "Si1", "bonds_angstrom": {"O109": 1.634, "O111": 1.677, "Ge9": 2.337, "Ge10": 2.429}, "bond_angles_degrees": [98.2, 102.6, 104.5, 107.2, 113.2, 129.2]}, {"atom": "Ge10", "bonds_angstrom": {"Si19": 2.412, "Si18": 2.419, "Si1": 2.429, "Si4": 2.452}, "bond_angles_degrees": [99.5, 104.4, 111.5, 112.2, 113.2, 115.1]}]}, "near_atoms_in_HSE06_angstrom": {"start": {"H291": [-0.99, -0.15, 0.22], "H290": [2.04, -1.33, 0.24], "Si1": [-1.1, 1.11, 1.03], "O111": [-2.11, 1.83, -0.18], "Si4": [1.37, -1.9, 1.45], "O109": [0.24, 2.09, 0.92], "Ge10": [0.15, -0.33, 2.73], "O194": [-0.28, 2.63, -1.83], "O110": [0.29, -3.02, 0.92], "Si243": [-1.86, 2.18, -1.69], "O152": [2.42, 1.57, -1.58], "O232": [-1.87, 0.9, -2.73], "Si228": [1.35, 2.81, -1.67], "Si2": [1.31, 3.28, 1.21], "O155": [-0.38, -3.23, -2.19], "Si224": [-1.05, 0.54, -4.02], "O118": [-3.84, -1.72, -0.34], "Ge9": [-2.55, 2.1, 2.64], "O267": [0.48, 1.15, -4.2], "Si18": [1.69, 0.87, 4.06], "O115": [4.36, 0.8, 0.01], "Si185": [4.03, 1.26, -1.48], "Si3": [-0.67, -4.26, 1.33], "O187": [-0.6, -0.99, -4.3], "Si19": [-1.1, -1.86, 4.05], "Si8": [-4.09, -2.08, 1.26], "Ge15": [2.91, -3.21, 2.67], "Hf266": [0.25, -2.88, -4.03], "Ge17": [-1.14, 3.62, 3.94], "Ge26": [0.28, 2.25, 5.38], "Si25": [-2.41, -0.54, 5.49], "Si20": [1.65, -4.63, 4.1]}, "top, those over 0.1 Å from the start": {"H291": [0.0, 0.0, 0.0], "H290": [0.79, -0.56, -0.02], "Si1": [-0.97, 1.12, 1.16], "O111": [-2.02, 1.36, -0.15], "Si4": [1.36, -1.8, 1.13], "O109": [0.18, 2.29, 1.07], "Ge10": [0.18, -0.44, 2.69], "O194": [-0.3, 2.53, -1.72], "O110": [0.2, -2.97, 0.84], "Si243": [-1.84, 1.98, -1.61], "O232": [-1.87, 0.8, -2.74], "Si2": [1.35, 3.41, 1.23], "Si18": [1.61, 0.94, 3.99], "Ge15": [2.85, -3.08, 2.55], "Ge17": [-1.16, 3.73, 3.94], "Si20": [1.65, -4.5, 4.07]}, "end, those over 0.1 Å from the start": {"H291": [-0.06, -0.65, -1.62], "H290": [0.63, -0.65, -1.33], "Si1": [-1.08, 1.29, 1.35], "O111": [-1.9, 1.23, -0.11], "Si4": [1.48, -1.85, 0.89], "O109": [0.13, 2.36, 1.09], "Ge10": [0.22, -0.45, 2.45], "O194": [-0.29, 2.5, -1.69], "O110": [0.24, -2.99, 0.78], "Si243": [-1.82, 1.93, -1.56], "O232": [-1.88, 0.79, -2.72], "Si2": [1.34, 3.44, 1.25], "O155": [-0.38, -3.34, -2.19], "Ge9": [-2.63, 2.32, 2.76], "Si18": [1.56, 0.93, 3.92], "Si19": [-1.15, -1.75, 3.95], "Ge15": [2.79, -3.05, 2.56], "Ge17": [-1.15, 3.8, 3.98], "Si20": [1.66, -4.48, 4.1]}}, "run_times": ["r²SCAN relaxation in our DFT code (289 atoms): 197 s on 16 vCPUs (AMD EPYC).", "r²SCAN single point with a search for lower states in our DFT code, 5 runs (288 to 290 atoms): 242 to 903 s each on 32 vCPUs (AMD EPYC, AMD EPYC 9755, Intel Xeon).", "sketches of the reaction's routes from a model of springs: 3 s on 2 vCPUs (AMD EPYC).", "searches for saddles and their ends with a learned potential, and not DFT (290 atoms): 94 s on one shared H100.", "r²SCAN single point in our DFT code, 4 runs (290 atoms): 113 to 409 s each on 16 vCPUs (AMD EPYC, Intel Xeon).", "r²SCAN relaxation of a reaction's end in our DFT code, 6 runs (290 atoms): 153 to 1,157 s each on 16 vCPUs (AMD EPYC, Intel Xeon).", "r²SCAN elastic band in our DFT code (290 atoms): 1,340 s on 32 vCPUs (AMD EPYC).", "r²SCAN relaxation of a reaction's end in our DFT code (288 atoms): 281 s on 32 vCPUs (Intel Xeon).", "HSE06 relaxation in our DFT code (289 atoms): 642 s on 32 vCPUs (AMD EPYC).", "HSE06 single point with a search for lower states in our DFT code, 2 runs (288 to 289 atoms): 63 to 87 s each on one H200.", "HSE06 relaxation of a reaction's end in our DFT code, 2 runs (290 atoms): 32 to 43 s each on one H100.", "HSE06 elastic band in our DFT code (290 atoms): 223 s on one H100.", "HSE06 single point with a search for lower states in our DFT code, 3 runs (290 atoms): 79 to 86 s each on one H100.", "HSE06 relaxation of a reaction's end in our DFT code (288 atoms): 38 s on one H200.", "HISS single point with a search for lower states in our DFT code, 4 runs (289 to 290 atoms): 99 to 120 s each on one H100.", "HISS single point with a search for lower states in our DFT code (288 atoms): 79 s on one H200.", "r²SCAN displacements of hydrogen in our DFT code, 3 runs (290 atoms): 752 to 1,155 s each on 16 vCPUs (AMD EPYC, Intel Xeon, Intel Xeon 6975P-C)."]}